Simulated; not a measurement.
{"formula": "ZrTi2Pd8", "space_group": "C2/m", "property": "plasma frequency and Fermi velocity", "method": {"name": "r²SCAN", "program": "The DFT code and BoltzTraP2 26.3.1", "known_error": "In our tests on 28 metals, its plasma frequencies missed the measured ones by 13% in the median and were mostly too high, most of all in the magnets Fe and FeSn, at 1.7 and 2.6 times the measured."}, "notes": ["BoltzTraP2 interpolated the bands from 2620 irreducible k-points. The sums over the Fermi surface are at 300 K, without spin–orbit coupling. The plasma frequency is Drude's, unscreened. All electrons are taken to have one mean free path λ, which isn't calculated. Correlations that make electrons heavier are left out."], "values": {"plasma_frequency_eV": 2.85, "rms_fermi_velocity_1e5_m_per_s": 2.9, "resistivity_times_mean_free_path_1e-16_ohm_m2": 19.5, "lowest_plasma_frequency_eV": 2.62, "highest_plasma_frequency_eV": 2.98, "resistivity_times_mean_free_path_along_best_axis_1e-16_ohm_m2": 17.1, "resistivity_times_mean_free_path_along_worst_axis_1e-16_ohm_m2": 23.2}, "structure": {"cell": {"a": 14.079, "b": 3.973, "c": 6.442, "beta": 108.97}, "sites": [["Zr", "2a", 0, 0, 0], ["Ti", "4i", 0.2809, 0, 0.3376], ["Pd", "4i", 0.106, 0, 0.4598], ["Pd", "4i", 0.1807, 0, 0.9152], ["Pd", "4i", 0.3524, 0, 0.7968], ["Pd", "4i", 0.4586, 0, 0.2743]], "relaxed_in": "r²SCAN", "starting_structure": "a calculated one from the Alexandria database"}, "ground_state": {"method": "r²SCAN", "program": "dft", "energy_above_hull_meV_per_atom": 65, "magnetic_order": "none"}, "notes_on_the_results": {"notes": ["The plasma frequency is 2.98 eV along b, 2.95 at 5° from a and 2.62 at 5° from the normal to the ab plane, with a root mean square of 2.85. On their own k-mesh, these sums have 0.58 states per eV and atom at the Fermi level.", "The resistivity times λ is 17.1 × 10⁻¹⁶ Ω m² along b, 19.0 at 5° from a and 23.2 at 5° from the normal to the ab plane, with a harmonic mean of 19.5."]}, "run_times": {"this_property": ["r²SCAN single point with band energies, 9 runs (11 atoms, 288 k-points): from 21 s (bands at 348 k-points) to 52 s (bands at 914 k-points) on 16 vCPUs (Intel Xeon), summing to 5.5 min.", "BoltzTraP2, band interpolation and Boltzmann transport, 4 runs (11 atoms, 6 bands): from 3 s (121 irreducible k-points) to 34 s (2,620 irreducible k-points) on 4 vCPUs (AMD EPYC), summing to 49 s.", "Together these used 91 vCPU-minutes."]}}